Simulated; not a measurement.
{"formula": "SnSe", "space_group": "P2_1/m", "property": "refractive index and optical absorption", "method": {"name": "r²SCAN+rVV10 by independent particles, moved to HSE06's gap, without excitons, local fields, phonons or spin–orbit coupling", "program": "dft", "known_error": "In our tests on 54 crystals with direct gaps over 1.2 eV, it missed the refractive index measured below the gap by 3% on average, while Abbe numbers were about a quarter too high, and absorption near the edge was often only half the measured."}, "notes": ["Local fields would lower the index and the absorption most for light polarised perpendicular to its chains.", "Coordinates of k are in the reciprocal axes of the conventional cell."], "caution": "Some of these results are doubtful; see the notes after them.", "structure": {"cell": {"a": 4.412, "b": 4.167, "c": 6.159, "beta": 108.83}, "sites": [["Sn", "2e", 0.208, 0.25, 0.2369], ["Se", "2e", 0.3439, 0.25, 0.7058]], "relaxed_in": "r²SCAN+rVV10", "starting_structure": "a calculated one from the Alexandria database"}, "values": {"refractive_index_at_long_wavelengths": 4.09, "electronic_permittivity": 16.7, "refractive_index_at_589_nm": 5.31, "refractive_index_at_589_nm_by_polarisation": {"perpendicular to the ab plane": 4.89, "along a": 5.29, "along b": 5.76}, "birefringence_at_long_wavelengths": 0.477, "birefringence_at_589_nm": 0.873, "abbe_number": null, "onset_of_direct_absorption_at_1_per_μm_eV": 1.18, "onset_above_band_gap_eV": 0.59, "onset_of_direct_absorption_at_10_per_μm_eV": 1.7, "direct_absorption_at_589_nm_per_μm": 44, "efficiency_of_an_ideal_solar_cell_0.5_μm_thick_by_direct_absorption_percent": 11.8}, "measured": ["Measured on SnSe (Pnma): electronic permittivity 18 (single crystal, along b, 295 K, far-infrared reflectance).", "Measured on SnSe (Pnma): electronic permittivity 16 (single crystal, along c, 295 K, far-infrared reflectance).", "Measured on SnSe (Pnma): refractive index 3.595 (extrapolated to infinite wavelength).", "Measured on SnSe (Pnma): refractive index 3.8 (at 589 nm).", "Measured on SnSe (orthorhombic distorted rock salt, Pnma): refractive index 3.9 (300 K)."], "ground_state": {"method": "r²SCAN+rVV10", "program": "dft", "energy_above_hull_meV_per_atom": 16, "magnetic_order": "none"}, "notes_on_the_results": {"notes": ["Every transition is moved up by 0.20 eV, which makes the least direct gap 1.07 eV, as in HSE06. The band gap in HSE06 is 0.59 eV, and without phonons nothing is absorbed between the two.", "The transition across r²SCAN+rVV10's least direct gap, at a point near k = (0.42, 0, 0.27), is allowed: its Kane energy 2|p|²/m is 2.62 eV, as a mean over polarisations.", "Some polarisation reaches 1 per μm at 1.09 eV, and at 1.47 eV all of them do, a spread of 0.38 eV. The first polarisation lies nearly perpendicular to the bc plane and the last at 4° from c, 79° apart.", "Up to 8 eV, the mean ε₂, smoothed, has peaks of 24 at 2.6 eV and 23 at 3.7 eV.", "Light of 589 nm lies above the direct gap, so the index there is the real part of a complex one, which we haven't tested and which can change fast with the wavelength. The mean index doesn't rise from 656 nm to 486, where it is 5.39 and 4.68, so it has no Abbe number.", "Sunlight (AM1.5G) offers 63.0 mA/cm² above the band gap of 0.59 eV, of which a film 500 nm thick on a mirror, with no reflection at its front, absorbs 41.7 by direct transitions. With only the radiative loss of a perfect absorber with that gap, a film's efficiency would be 11.8%. With so indirect a gap a real film also absorbs with a phonon's help, as silicon does, and could be far more efficient.", "Spin–orbit coupling, which is left out, narrows the least direct gap by 0.06 eV, and may move the onsets by as much.", "The onsets share the error of HSE06's gap. In our tests on 27 semiconductors to which it gave under 1 eV, HSE06 missed the measured gap by 0.2 eV on average.", "The remaining notes are on the crystal's structure and ground state.", "The crystal lies 16 meV per atom above another structure of this formula, one from the Materials Project in space group Pnma.", "In r²SCAN+rVV10, a gap as narrow as this crystal's is often half the real one, or less."]}, "run_times": {"this_property": ["HSE06 single point with band energies (4 atoms, 160 k-points, bands at 9 k-points): 27 s on 16 vCPUs (AMD EPYC).", "r²SCAN+rVV10 single point with independent-particle optics, 2 runs (4 atoms, 288 k-points): 15 s (1 k-point for the optics, 7 empty bands) and 7.5 min (20 empty bands) on 4 vCPUs (AMD EPYC).", "Together these used 38 vCPU-minutes."]}}